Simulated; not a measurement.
{"formula": "BeTe", "space_group": "P6_3mc", "property": "surface energy and band edges", "of": {"face": "(1 1 -2 0)", "termination": "BeTe, with BeTe at 1.99 Å beneath it as cut"}, "method": {"name": "r²SCAN on a slab, with HSE06 for the band edges that are marked so", "program": "dft", "known_error": "In our tests on ten faces, ionisation energies were on average 0.4 eV off in HSE06 and 0.8 in r²SCAN, and up to 1.1 and 1.7 too low (MgO), and seven faces' affinities 0.3 and 0.4 eV off on average, and up to 0.9 and 1.2; the surface energy is untested."}, "notes": ["The band edges are the crystal's own, and leave out the face's states in the gap.", "The cut breaks 8.8 Be–Te (2.45 Å) bonds per nm², for the two new faces together.", "The slab is bare and stoichiometric. A learned potential (PET-OMat) chose its cut and starting positions, from which r²SCAN relaxed it, with its middle held. A reconstruction may have been missed.", "The remaining notes are on the crystal's structure and ground state.", "The gap in r²SCAN is typically 20 to 30% too narrow, by our tests.", "With spin–orbit coupling a gap in r²SCAN is usually too narrow, so it needn't be nearer the real one than the gap without."], "values": {"surface_energy_J_per_m2": 0.4, "ionisation_energy_eV": 5.28, "electron_affinity_eV": 2.7, "ionisation_energy_hse06_eV": 5.51, "electron_affinity_hse06_eV": 2.59, "gap_at_face_eV": 2.42, "empty_surface_states_below_conduction_bottom_eV": 0.16, "tensile_surface_stress_averaged_over_directions_N_per_m": 0.2, "outer_atoms_move_out_from_slab_middle_A": {"Be": -0.48, "Te": 0.12}}, "structure": {"cell": {"a": 3.987, "c": 6.582}, "sites": [["Be", "2b", "1/3", "2/3", 0], ["Te", "2b", "1/3", "2/3", 0.3736]], "relaxed_in": "r²SCAN", "starting_structure": "a calculated one from the Materials Project", "slab": {"atoms": 40, "thickness_A": 19.9, "surface_cell": {"a": 6.58, "b": 6.91, "gamma": 90.0}}}, "ground_state": {"method": "r²SCAN", "program": "dft", "energy_above_hull_meV_per_atom": 6, "magnetic_order": "none"}, "notes_on_the_results": {"notes": ["The values leave out spin–orbit coupling, which takes the crystal's gap from 2.57 to 2.28 eV, and can move both band edges.", "The remaining notes are on the crystal's structure and ground state.", "The crystal lies 6 meV per atom above another structure of this formula, one from the Materials Project in space group F-43m."]}, "run_times": {"this_property": ["The learned potential PET-OMat, first guess at the structure, which DFT may not use (4 atoms): 8 s on 4 vCPUs (AMD EPYC).", "The learned potential PET-OMat, screening and relaxations of candidate slabs, 3 runs (at most 128 atoms): from 36 s (1 face) to 2.7 min (12 faces) on 16 vCPUs (AMD EPYC), summing to 4.0 min.", "r²SCAN relaxation in a fixed cell, 6 runs (cell with vacuum): from 10 s (20 atoms, 15 k-points, 4 steps) to 36 s (40 atoms, 9 k-points, 4 steps) on 16 vCPUs, summing to 2.2 min.", "r²SCAN single point, 10 runs: from 5 s (4 atoms, 156 k-points) to 95 s (32 atoms, 8 k-points, cell with vacuum) on 4 vCPUs, summing to 5.9 min.", "r²SCAN single point, 2 runs (cell with vacuum): 20 s (40 atoms, 12 k-points) and 26 s (48 atoms, 8 k-points) on 16 vCPUs (Intel Xeon).", "r²SCAN single point with band energies, 3 runs (cell with vacuum): from 33 s (40 atoms, 12 k-points, bands at 16 k-points) to 78 s (48 atoms, 8 k-points, bands at 14 k-points) on 16 vCPUs (Intel Xeon), summing to 2.8 min.", "r²SCAN single point with band energies, 2 runs (4 atoms, bands at 1 k-point): 4 s (144 k-points) and 4 s (108 k-points) on 4 vCPUs (AMD EPYC).", "HSE06 single point (4 atoms, 144 k-points): 6 s on 16 vCPUs (AMD EPYC).", "HSE06 single point, 3 runs (cell with vacuum): from 21 s (28 atoms, 4 k-points) to 53 s (32 atoms, 4 k-points) on 16 vCPUs (Intel Xeon), summing to 1.9 min.", "Together these used 3.6 vCPU-hours.", "These runs were for 3 cuts of its faces together."]}}